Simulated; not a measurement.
{"formula": "Ga2O3", "space_group": "Pbcn", "property": "Seebeck coefficient against doping and temperature", "of": {"carriers": "holes"}, "method": {"name": "Boltzmann equation at a constant relaxation time, on r²SCAN's bands with spin–orbit coupling", "program": "The DFT code and BoltzTraP2 26.3.1"}, "notes": ["BoltzTraP2 interpolated the bands from 256 k-points that symmetry leaves distinct, and misses further points near the edges by about 4 meV.", "Each mass is that of one parabolic band with as many holes and the same conductivity or Seebeck coefficient.", "The values without an axis are for grains of all orientations side by side.", "While one sign of carrier conducts, the coefficient depends on how the relaxation time changes with energy, and not on its length. The second set of values has scattering in proportion to the density of states, which in doped crystals missed measurements by more, nearly always falling short, and sometimes had the wrong sign.", "Doping only moves the Fermi level in the static crystal's bands, which is crude at 10²¹ per cm³. Phonon drag and polarons are left out, and whether the crystal can be so doped or so heated isn't calculated.", "The remaining notes are on the crystal's structure and ground state.", "The gap in r²SCAN is typically 20 to 30% too narrow, by our tests."], "caution": "Some of these results are doubtful; see the notes after them.", "structure": {"cell": {"a": 7.351, "b": 4.996, "c": 5.11}, "sites": [["Ga", "8d", 0.1138, 0.2473, 0.0286], ["O", "4c", 0, 0.9525, 0.25], ["O", "8d", 0.1538, 0.3925, 0.3971]], "relaxed_in": "r²SCAN", "starting_structure": "a calculated one from the Materials Cloud three-dimensional crystals database, as copied in the data set Massive Atomic Diversity"}, "values": {"net_doping_per_cm3": [1e+18, 1e+19, 1e+20, 1e+21], "seebeck_coefficient_microvolt_per_K": {"300 K": [808, 610, 412, 221], "600 K": [885, 687, 488, 291], "900 K": [922, 724, 525, 327]}, "seebeck_coefficient_with_scattering_by_density_of_states_microvolt_per_K": {"300 K": [729, 531, 334, 153], "600 K": [841, 642, 445, 252], "900 K": [902, 704, 506, 310]}, "seebeck_coefficient_by_axis_microvolt_per_K": {"a": {"300 K": [804, 606, 409, 221], "600 K": [890, 692, 494, 298], "900 K": [927, 729, 531, 333]}, "b": {"300 K": [802, 603, 406, 212], "600 K": [869, 670, 472, 274], "900 K": [905, 706, 508, 310]}, "c": {"300 K": [816, 618, 420, 229], "600 K": [893, 695, 496, 299], "900 K": [929, 731, 532, 334]}}, "conductivity_over_relaxation_time_1e18_per_ohm_m_s": {"300 K": [0.0084, 0.084, 0.84, 7.8], "600 K": [0.0056, 0.056, 0.56, 5.4], "900 K": [0.0044, 0.044, 0.44, 4.3]}, "conductivity_over_relaxation_time_by_axis_1e18_per_ohm_m_s": {"a": {"300 K": [0.0065, 0.065, 0.64, 5.9], "600 K": [0.0044, 0.044, 0.44, 4.3], "900 K": [0.0035, 0.035, 0.35, 3.5]}, "b": {"300 K": [0.0085, 0.084, 0.84, 7.8], "600 K": [0.0051, 0.051, 0.51, 4.9], "900 K": [0.0037, 0.037, 0.37, 3.6]}, "c": {"300 K": [0.01, 0.1, 1.0, 9.8], "600 K": [0.0073, 0.073, 0.73, 7.1], "900 K": [0.0059, 0.059, 0.59, 5.8]}}, "fermi_level_below_the_valence_band_top_eV": {"300 K": [-0.18, -0.12, -0.06, 0.01], "600 K": [-0.42, -0.3, -0.18, -0.06], "900 K": [-0.68, -0.51, -0.33, -0.15]}, "conductivity_mass_in_electron_masses": {"300 K": [3.3, 3.3, 3.4, 3.6], "600 K": [5.0, 5.0, 5.0, 5.2], "900 K": [6.4, 6.4, 6.4, 6.6]}, "seebeck_mass_in_electron_masses": {"300 K": [11, 11, 11, 12], "600 K": [10, 10, 10, 10], "900 K": [9.2, 9.2, 9.2, 9.1]}, "highest_power_factor_over_relaxation_time_1e10_W_per_m_K2_s": {"300 K": 38, "600 K": 46, "900 K": 46}, "doping_at_that_power_factor_per_cm3": {"300 K": 1e+21, "600 K": 1e+21, "900 K": 1e+21}, "seebeck_coefficient_at_that_power_factor_microvolt_per_K": {"300 K": 221, "600 K": 291, "900 K": 327}, "gap_of_these_bands_eV": 3.25}, "ground_state": {"method": "r²SCAN", "program": "dft", "energy_above_hull_meV_per_atom": 77, "magnetic_order": "none"}, "notes_on_the_results": {"notes": ["The bands have a gap of 3.25 eV, against a gap of 3.25 eV without spin–orbit coupling.", "Within 0.3 eV of their top, the valence bands have maxima at a point near k = (0.25, 0, 0.18) (4 valleys), at the zone-boundary point k = (0, 0, 0.5) (one valley, shared by 2 bands), at the zone-boundary point k = (0.5, 0.5, 0) (one valley, shared by 2 bands, 0.04 eV lower), at a point near k = (0, 0.39, 0.35) (2 valleys, 0.04 eV lower) and further off at other points. Here k is in the reciprocal axes of the conventional cell. Valleys with a barrier of under 15 meV between them count as one.", "The highest power factor is sought among the dopings of 10¹⁷ to 10²¹ per cm³ that give the coefficient the carriers' own sign, and leave the Fermi level within 0.5 eV of the gap. At 300, 600 and 900 K it is still rising at one of those limits.", "The remaining notes are on the crystal's structure and ground state.", "The crystal lies 77 meV per atom above another structure of this formula, a measured one (COD 2004987) in space group C2/m."], "on_the_method": {"known_error": "In our only tests with gaps over 1 eV in r²SCAN, on three oxides and TiCoSb, whose gaps reach 2.2 eV, it fell short of all 14 measured coefficients, typically by a third."}}, "run_times": {"this_property": ["r²SCAN+SOC single point with band energies, 3 runs (20 atoms, 75 k-points): from 18 s (bands at 39 k-points) to 60 s (bands at 203 k-points) on 16 vCPUs (AMD EPYC), summing to 98 s.", "BoltzTraP2, band interpolation and Boltzmann transport (20 atoms, 15 bands, 256 irreducible k-points): 8 s on 4 vCPUs (AMD EPYC).", "BoltzTraP2, band interpolation and search for valleys (20 atoms, 15 bands, 256 irreducible k-points): 3 s on 4 vCPUs (AMD EPYC).", "Together these used 27 vCPU-minutes."]}}